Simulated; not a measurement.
{"formula": "NaPa(AsO4)2", "space_group": "I-4m2", "property": "spin–orbit splittings at the band edges", "method": {"name": "r²SCAN with spin–orbit coupling", "program": "dft", "known_error": "In our tests on 11 semiconductors with no atom heavier than tellurium, r²SCAN's split-off energies were typically 5% under the measured ones (in Carrier and Wei, arXiv:cond-mat/0403409), while its gaps are usually too narrow, and its spin splittings have had only one test against measurement (Sakano et al., arXiv:1205.3005)."}, "notes": ["The bands, and so the gap, were made self-consistent with spin–orbit coupling, with no atom moved.", "Coordinates of k are in the reciprocal axes of the conventional cell.", "The remaining notes are on the crystal's structure and ground state.", "Few compounds of Pa have been made, so a missing competing phase is likelier than usual.", "Where empty 5f levels set the gap, that in r²SCAN can be far narrower than a hybrid functional's, and we haven't tested it against measurement.", "With spin–orbit coupling a gap in r²SCAN is usually too narrow, so it needn't be nearer the real one than the gap without."], "structure": {"cell": {"a": 7.062, "c": 6.266}, "sites": [["Na", "2a", 0, 0, 0], ["Pa", "2c", 0, 0.5, 0.25], ["As", "2b", 0, 0, 0.5], ["As", "2d", 0, 0.5, 0.75], ["O", "8i", 0.191, 0, 0.6615], ["O", "8i", 0.3216, 0, 0.0699]], "relaxed_in": "r²SCAN", "starting_structure": "a calculated one from the Alexandria database"}, "values": {"r²SCAN_gap_without_the_coupling_eV": 3.3, "r²SCAN_gap_with_the_coupling_eV": 3.1, "valence_top_at": "near k = (0, 0, 0.25)", "conduction_bottom_at": "near k = (0.75, 0.25, 0)", "valence_spin_splitting_meV": 0, "conduction_spin_splitting_meV": 33}, "ground_state": {"method": "r²SCAN", "program": "dft", "energy_above_hull_meV_per_atom": 0, "magnetic_order": "none"}, "notes_on_the_results": {"notes": ["Without the coupling, neither edge is a threefold level that lies clear of the other bands, so no split-off energy is given.", "Spins at the valence edge: the band's two branches lie within 1 meV of each other. The edge is a valley away from the k-points at which time reversal makes them meet, so it has no linear coefficient.", "Spins at the conduction edge: the band's two branches lie 33 meV apart. The edge is a valley away from the k-points at which time reversal makes them meet, so it has no linear coefficient. Of such points the band comes nearest to the edge at the zone-boundary point k = (0.5, 0, 0.5), 18 meV higher, near which its branches part by 2αk, with α of 0.15 eV Å roughly along [3 0 −2], 0.06 along [0 1 0], and next to nothing at right angles to both."]}, "run_times": {"this_property": ["r²SCAN+SOC single point with band energies (12 atoms, 4×4×4 k-mesh, with a search for the band edges over many further k-points): 31 s on 16 vCPUs (Intel Xeon)."]}}